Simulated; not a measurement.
{"formula": "Mg2GeSe4", "space_group": "Pnma", "property": "relaxed structure and ground state", "method": {"name": "BEEF-vdW", "program": "VASP 6.6.1", "in_general": "The crystal is relaxed with density functional theory in VASP, a plane-wave PAW code, using BEEF-vdW, a nonlocal van der Waals functional that was trained on molecules, solids and surfaces, with spin. DFT starts from a learned potential's guess (PET-MAD or PET-OMat) where that lies near the starting structure, and from the starting structure too where the guess goes far. A few collinear magnetic orders are tried wherever a moment survives, and the relaxation keeps the starting symmetry unless such an order lowers it. All this is at 0 K, for perfectly ordered crystals, without zero-point energy, spin–orbit coupling or a Hubbard U. VASP gives the energies, forces and stresses, and our own optimiser moves the atoms and the cell, with the stress corrected for the finite cutoff."}, "structure": {"cell": {"a": 13.701, "b": 7.964, "c": 6.427}, "sites": [["Mg", "4a", 0, 0, 0], ["Mg", "4c", 0.2304, 0.25, 0.4961], ["Ge", "4c", 0.4116, 0.25, 0.9117], ["Se", "4c", 0.071, 0.25, 0.749], ["Se", "4c", 0.4069, 0.25, 0.2812], ["Se", "8d", 0.1681, 0.5156, 0.244]], "relaxed_in": "BEEF-vdW", "starting_structure": "a calculated one from the Materials Project", "before_relaxation": {"space_group": "Pnma", "cell": {"a": 13.5, "b": 7.854, "c": 6.338}, "sites": [["Mg", "4a", 0, 0, 0], ["Mg", "4c", 0.2308, 0.25, 0.4973], ["Ge", "4c", 0.4114, 0.25, 0.9104], ["Se", "4c", 0.0708, 0.25, 0.7481], ["Se", "4c", 0.4071, 0.25, 0.2784], ["Se", "8d", 0.1681, 0.5156, 0.245]]}}, "values": {"volume_Å3_per_atom": 25.05, "density_g_per_cm3": 4.14, "formation_energy_eV_per_atom": -0.845, "band_gap_eV": 1.43, "least_direct_gap_eV": 1.53, "magnetic_order": "none"}, "notes_on_the_results": {"notes": ["Relaxed Mg₂GeSe₄: space group Pnma, 28 atoms in the primitive cell, 25.05 Å³ per atom, 4.14 g/cm³", "Neighbours: Mg1 has 6 Se (2 at 2.74, 2 at 2.75 and 2 at 2.79 Å) [MgSe₆ octahedron, angles 83 to 97°]. Mg2 has 6 Se at 2.72 to 2.82 Å [MgSe₆ octahedron, angles 81 to 98°]. Ge has 4 Se (1 at 2.38 and 3 at 2.42 Å) [GeSe₄ tetrahedron, angles 101 to 117°]. Se1 has 1 Ge at 2.42 Å and 3 Mg (1 at 2.72 and 2 at 2.74 Å). Se2 has 1 Ge at 2.38 Å and 3 Mg (2 at 2.75 and 1 at 2.79 Å). Se3 has 1 Ge at 2.42 Å and 3 Mg (1 at 2.79, 1 at 2.80 and 1 at 2.82 Å). The shortest Mg–Ge distance is 3.53 Å and Mg–Mg 3.98 Å.", "Formation energy: −0.845 eV per atom, from hcp Mg (space group P6_3/mmc), Ge (space group Fd-3m) and trigonal Se (space group P3_121).", "Magnetism: no moments survive from a start with parallel spins.", "Band gap (BEEF-vdW): 1.43 eV, indirect, from Γ to a point near k = (0, 0, 0.33). The least direct gap is 1.53 eV, at Γ. Here k is in the reciprocal axes of the conventional cell."]}, "run_times": {"this_calculation": ["The learned potential PET-MAD, first guess at the structure, which DFT may not use (28 atoms): 11 s on 4 vCPUs (Intel Xeon).", "VASP, BEEF-vdW single point, 2 runs (28 atoms): 1.7 min (8 k-points, spin-polarised, light settings) and 4.0 min (36 k-points) on 32 vCPUs (AMD EPYC).", "The learned potential PET-OMat, finite-difference Hessian to precondition DFT's relaxation (28 atoms): 11 s on 4 vCPUs (AMD EPYC).", "VASP, BEEF-vdW relaxation (28 atoms, 8 k-points, 5 steps): 4.4 min on 32 vCPUs (Intel Xeon).", "VASP, BEEF-vdW single point with band energies (28 atoms, 18 k-points, bands at 54 k-points): 6.6 min on 32 vCPUs (Intel Xeon).", "Together these used 8.9 vCPU-hours."]}}